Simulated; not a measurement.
{"series": "desorption of a radical, as the face changes (reaction: C₂H₅* → C₂H₅(g); crystal: InN; cover of the other sites: H; other atom's group: H)", "what_changes": "the face", "about": "These values are gathered from the members' own records, and the series may have further members that aren't given here. A pair of members is compared in the methods that have both. The methods disagree on it if two put it in opposite orders, each by more than any stated margin, and it's otherwise too close to tell if one is within that margin. Signs are counted likewise. A percentage is null where the mean size is within the margin. Agreement between methods doesn't show that they're right.", "quantities": [{"quantity": "the desorption energy, in eV", "methods_and_checks": ["Plane-wave PAW DFT on slabs in the DFT code, with no zero-point terms. A learned potential proposed the structures, r²SCAN+rVV10 converged them, and any other method is a single point on those. Too few measurements were found to check this sort of step. Against the measured barrier to methyl's desorption from GaAs(001), whose face and coverage needn't be ours, r²SCAN+rVV10 was 0.37 eV too low (19% of its size). On the same structures the error was 0.26 eV (13%) in HSE06-D3(BJ), 0.36 eV (18%) in rev-vdW-DF2, 0.74 eV (38%) in RPBE. RPBE has no dispersion term, so can put a state that dispersion binds, as it does a large adsorbed molecule, far too high. The methods' agreement is therefore also counted without it."], "members": [{"member": "(000-1), at a surface N atom, with one top atom in four uncovered", "r²SCAN+rVV10": 3.56, "HSE06-D3(BJ)": 3.84, "rev-vdW-DF2": 3.73, "RPBE": 2.96}, {"member": "(0001), at a surface In atom, with one top atom in four uncovered", "r²SCAN+rVV10": 2.1, "HSE06-D3(BJ)": 2.28, "rev-vdW-DF2": 2.06, "RPBE": 1.47}, {"member": "(0001)-2×2 with N adatoms, at a surface N adatom", "r²SCAN+rVV10": 3.7, "HSE06-D3(BJ)": 4.01, "rev-vdW-DF2": 3.9, "RPBE": 3.28}], "agreement": {"margin": 0.03, "all methods but RPBE": {"on_each_member's_sign": {"agree": 3, "disagree": 0}, "on_each_pair's_order": {"agree": 3, "disagree": 0}}, "all methods": {"on_each_member's_sign": {"agree": 3, "disagree": 0}, "on_each_pair's_order": {"agree": 3, "disagree": 0}}, "HSE06-D3(BJ) against r²SCAN+rVV10": {"on_each_member's_sign": {"agree": 3, "disagree": 0}, "on_each_pair's_order": {"agree": 3, "disagree": 0}, "mean_difference": 0.257, "mean_absolute_difference_as_percent_of_the_mean_size": 8.2, "mean_absolute_difference_in_changes_between_members_as_percent_of_their_mean_size": 8.1}, "rev-vdW-DF2 against r²SCAN+rVV10": {"on_each_member's_sign": {"agree": 3, "disagree": 0}, "on_each_pair's_order": {"agree": 3, "disagree": 0}, "mean_difference": 0.11, "mean_absolute_difference_as_percent_of_the_mean_size": 4.4, "mean_absolute_difference_in_changes_between_members_as_percent_of_their_mean_size": 15.0}, "RPBE against r²SCAN+rVV10": {"on_each_member's_sign": {"agree": 3, "disagree": 0}, "on_each_pair's_order": {"agree": 3, "disagree": 0}, "mean_difference": -0.55, "mean_absolute_difference_as_percent_of_the_mean_size": 17.6, "mean_absolute_difference_in_changes_between_members_as_percent_of_their_mean_size": 13.1}}}]}